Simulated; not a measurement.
{"material": "amorphous HfSiO₄", "defect": "Al in place of Si", "method": "These results are calculated by density functional theory, in the hybrid HSE06 unless a key names another functional. The film is modelled by 6 periodic cells, with no surface, which were chosen from 8 for a low energy, a wide gap and few dangling bonds. First the learned potential PET-MAD-S 1.6 quenched them from the melt at about 70 K/ps, with springs to keep hot anions from pairing. r²SCAN then aged each by keeping whichever of over 100 local disturbances lowered it, and r²SCAN+rVV10 relaxed it to zero stress. Plain r²SCAN then relaxed its atoms once more. Each site is a random Si atom of a cell. The film only relaxes about the defect, and isn't melted or annealed with it, so an impurity that was there during growth may be bonded otherwise. Our plane-wave PAW DFT code relaxed each charge at fixed volume and spin, first in r²SCAN (500 eV) from distorted starts and from the neighbouring charges' structures, and then in HSE06 (450 eV) from the best of those, at Γ. Spin–orbit coupling and zero-point motion are left out. Charged cells have Kumagai and Oba's correction, and vertical levels that of Gake et al., both in our own code, with the film's dielectric constants from perturbation theory in r²SCAN, at Γ in one to three of its cells.", "known_error": "In our tests, mostly on vacancies, H and main-group guests in oxides and nitrides, a site's thermodynamic level in HSE06 moved by 0.05 eV in VASP at the same structures (root mean square), by 0.2 in a cell four times as large, and by 0.2 with 60% more starts, which moved a mean of six sites by 0.1. Most hardly moved, and a few by 1 eV or more. Those starts moved HSE06's vertical levels by 0.4 eV, and formation energies in both HSE06 and r²SCAN by 0.2, apart from two sites in Si₃N₄. Where we compared them, HSE06's gaps of such cells lay from about 1.5 eV under measured ones (SiO₂ and AlN) to about 1 over (Nb₂O₅), so whether a level near an edge is in a real film's gap isn't settled.", "check_against_measurements": "In HSE06, eleven vertical levels in amorphous oxides were 0.9 eV from measured absorption, photoemission and detrapping energies (root mean square), which misses our bar of 0.6, though an absorption also has the attraction that these leave out. The error in a change was 1.2 eV, against 2.1 for predicting none. HSE06's thermodynamic levels in two silicate glasses failed against redox potentials in melts: under 80% of pairs were in order, and changes were worse than predicting none. A melt compensates each charge and these cells don't, and the errors follow the defect's charge, by about 1 eV for each unit.", "definitions": "A level is the Fermi level at which two relaxed charges are equal in energy, whatever barrier lies between them. A vertical level keeps the atoms of its first charge, and has no attraction between electron and hole. Each method's edges are its own highest filled and lowest empty levels of the same cell with nothing added. They can be tail states, and they and the film's own traps can lie on the miscoordinated atoms that a fast quench leaves. U is the level at which a charge gains an electron less that at which it loses one. It is given only at sites where every carrier is on or beside the defect, and the spin on the Al changes in both steps with no bond between anions made or broken, so its mean needn't be the difference of the mean levels. A carrier counts as spread if under about half of it lies in a sphere of 15 atoms' volume. So small a cell can't hold a shallow, hydrogen-like state. A state with no unpaired electron is spin-restricted. Each method has its own state of each charge, which is the lowest that it found, except that one with a spread carrier has to be 0.7 eV lower to count, and one with a carrier trapped elsewhere 0.5 eV. Charges that weren't tried can be lower, as the film itself can trap further carriers. A bond is any contact within 0.45 Å of the covalent radii's sum that no third atom bridges at over 80°. Formation energies have the Fermi level at the method's own valence edge, and exchange atoms with fcc Al and Si. They leave out what the glass itself gained, where undoing the defect shows a gain. If the Al held all the change, its formal valence would be the charge plus 4. An atom's spin or share is that in its Voronoi cell.", "charges_tried": ["0", "−1"], "site": "1 of 6", "place_angstrom": [2.26, 5.2, 2.3], "bonds_of_the_Si_that_was_there_in_r2scan": "O at 1.59, O at 1.61, O at 1.62, O at 1.64 Å", "the_host_cells_atoms_by_number_of_bonds_in_r2scan": {"Hf": {"5": 2, "6": 12, "7": 2, "8": 2}, "O": {"2": 36, "3": 31, "4": 5}, "Si": {"4": 17, "5": 1}}, "structure_before_relaxing_made_from_the_r2scan_host": {"lattice_angstrom": [[11.572, 0.355, 0.356], [0.357, 11.033, -0.283], [0.352, -0.285, 11.253]], "positions_angstrom": {"Hf1": [3.25, 3.2, 6.67], "Hf2": [8.77, 5.44, 6.01], "Hf3": [0.59, 6.2, 6.61], "Hf4": [2.67, 8.62, 6.15], "Hf5": [2.84, 6.57, 9.41], "Hf6": [0.67, 9.71, -0.12], "Hf7": [3.5, 2.41, 3.36], "Hf8": [0.32, 1.63, 1.77], "Hf9": [6.57, 3.13, 6.55], "Hf10": [3.47, 0.75, 0.31], "Hf11": [0.49, 3.52, 4.79], "Hf12": [5.27, 6.72, 6.67], "Hf13": [10.59, 7.65, 10.1], "Hf14": [1.68, 0.74, 9.2], "Hf15": [11.48, 4.37, 10.07], "Hf16": [1.31, 0.48, 5.88], "Hf17": [6.05, 4.79, 9.26], "Hf18": [9.54, 1.51, 6.75], "O19": [0.95, 11.45, 3.17], "O20": [2.25, 2.2, 5.0], "O21": [1.36, 9.3, 1.7], "O22": [9.23, 7.22, 6.86], "O23": [10.44, 0.63, 1.52], "O24": [2.72, 4.37, 1.02], "O25": [3.57, 7.61, -0.39], "O26": [12.03, 2.6, 9.55], "O27": [6.79, 7.86, 6.3], "O28": [2.51, 6.87, 7.48], "O29": [1.27, 7.74, 10.05], "O30": [8.77, 8.81, 4.76], "O31": [7.35, 1.3, 6.93], "O32": [4.82, 6.25, 8.56], "O33": [0.79, 5.78, 1.98], "O34": [4.19, 7.6, 5.08], "O35": [7.98, 6.93, 1.69], "O36": [8.7, 7.55, 10.51], "O37": [-0.24, 2.93, 3.08], "O38": [8.14, 6.01, 4.29], "O39": [10.87, 5.4, 5.78], "O40": [4.35, 8.7, 7.47], "O41": [11.38, 2.32, 6.17], "O42": [5.96, 10.83, 7.88], "O43": [2.33, 1.64, 7.45], "O44": [4.88, 3.63, 7.69], "O45": [1.59, -0.82, 7.57], "O46": [10.54, 9.04, 8.75], "O47": [7.94, 2.31, 10.97], "O48": [0.63, 8.27, 6.69], "O49": [7.37, 4.51, 2.29], "O50": [1.61, 0.21, 11.35], "O51": [9.88, 5.38, 2.55], "O52": [4.13, 5.16, 5.46], "O53": [1.75, 9.58, 4.54], "O54": [8.53, -0.8, 2.84], "O55": [9.13, 0.39, 5.13], "O56": [3.86, 10.68, 9.33], "O57": [8.26, 9.83, 7.06], "O58": [7.31, 3.33, 8.68], "O59": [2.26, 4.65, 9.83], "O60": [8.8, 3.46, 6.42], "O61": [4.78, 4.02, 10.45], "O62": [3.35, 6.24, 2.9], "O63": [3.01, 2.12, 10.37], "O64": [1.59, 4.37, 6.51], "O65": [11.44, 6.11, 8.83], "O66": [4.05, 9.95, 0.64], "O67": [9.31, 1.62, 8.73], "O68": [11.15, 5.99, 11.46], "O69": [11.04, 9.53, 3.81], "O70": [12.18, 10.65, 9.55], "O71": [4.76, 1.98, 5.74], "O72": [7.08, 1.96, 2.25], "O73": [11.33, 11.1, 6.94], "O74": [7.05, 5.64, 10.69], "O75": [2.15, 4.15, 3.54], "O76": [9.59, 4.01, 9.84], "O77": [5.38, 1.24, 0.36], "O78": [3.33, -0.32, 5.83], "O79": [6.33, 10.63, 5.29], "O80": [10.3, 9.41, 0.4], "O81": [6.86, 3.3, 4.59], "O82": [6.02, 8.14, 0.68], "O83": [4.99, 3.48, 2.77], "O84": [5.7, 8.91, 9.7], "O85": [4.37, 0.65, 3.6], "O86": [2.46, 1.77, 1.84], "O87": [7.9, 0.17, 0.53], "O88": [1.85, 6.72, 5.0], "O89": [11.48, 3.96, 0.87], "O90": [6.81, 5.27, 6.91], "Si91": [6.59, 3.31, 3.01], "Si92": [7.07, 10.86, 6.71], "Si93": [3.26, 3.67, 10.72], "Si94": [9.12, -0.37, 1.41], "Si95": [0.91, 9.81, 3.16], "Si96": [11.12, 5.43, 1.56], "Si97": [4.96, 9.76, 8.54], "Si98": [8.31, 8.41, 6.26], "Si99": [9.52, 10.05, 4.04], "Si100": [4.74, 8.7, -0.11], "Si101": [7.26, 7.19, 0.26], "Si102": [11.75, 9.94, 8.05], "Si103": [6.94, 1.49, 0.7], "Si104": [8.58, 2.77, 9.56], "Si105": [3.35, 6.29, 4.53], "Si106": [4.61, 0.39, 5.17], "Si107": [8.31, 5.74, 2.7], "Al108": [2.26, 5.2, 2.3]}}, "gap_in_hse06_ev": 5.88, "gap_in_r2scan_ev": 4.72, "levels": [{"charges": "0/−1", "above_valence_edge_in_hse06_ev": 0.61, "below_conduction_edge_in_hse06_ev": 5.27, "above_valence_edge_in_r2scan_ev": 0.27, "notes_on_hse06": ["Here the spin changes on the atoms beside the Al, and hardly on the Al itself."]}], "vertical_levels": [{"from_charge": "0", "to_charge": "−1", "above_valence_edge_in_hse06_ev": 2.58, "below_conduction_edge_in_hse06_ev": 3.3}], "states_in_hse06": [{"charge": "0", "unpaired_electrons": 1, "carriers": "on or beside the defect", "lowest_of_the_charges_tried_at_fermi_levels": "below 0.61 eV", "formation_energy_in_r2scan_ev": 1.91, "bonds_of_the_added_Al": "O at 1.66, O at 1.73, O at 1.78, O at 1.80 Å", "atoms_with_most_spin": [{"atom": "O62", "spin": 0.67, "from_the_added_atom_angstrom": 1.8, "bonds": "Si at 1.71, Al at 1.78 Å"}, {"atom": "O75", "spin": 0.3, "from_the_added_atom_angstrom": 1.8, "bonds": "Al at 1.80, Si at 1.83, Hf at 2.25, Hf at 2.58 Å"}], "other_minima": [{"uncorrected_energy_over_this_in_hse06_ev": -0.36, "unpaired_electrons": 1, "carriers": "some trapped elsewhere in the film"}, {"uncorrected_energy_over_this_in_hse06_ev": -0.33, "unpaired_electrons": 1, "carriers": "some trapped elsewhere in the film"}], "unpaired_electrons_tried_in_either_method": [1], "starts": {"HSE06": 3, "r²SCAN": 13}, "largest_force_ev_per_angstrom": 0.029, "relaxed_positions_of_atoms_that_moved_over_0.15_angstrom": {"Hf3": [0.5, 6.18, 6.74], "Hf4": [2.53, 8.55, 6.23], "Hf5": [2.89, 6.42, 9.52], "Hf7": [3.39, 2.77, 3.07], "Hf8": [0.46, 1.62, 1.65], "Hf10": [3.54, 0.76, 0.17], "Hf13": [10.54, 7.54, 10.25], "Hf14": [1.67, 0.67, 9.03], "Hf16": [1.56, 0.53, 5.69], "O20": [2.39, 2.43, 4.89], "O24": [2.73, 4.14, 1.13], "O25": [3.49, 7.76, -0.38], "O27": [6.82, 7.84, 6.14], "O28": [2.4, 6.82, 7.63], "O29": [1.22, 7.57, 10.16], "O32": [4.86, 6.41, 8.55], "O33": [0.67, 5.91, 1.76], "O34": [4.03, 7.54, 5.16], "O35": [7.89, 6.82, 1.79], "O36": [8.65, 7.44, 10.63], "O37": [0.53, 3.09, 3.0], "O42": [5.94, 10.79, 7.73], "O45": [1.75, -0.66, 7.33], "O46": [10.3, 8.94, 8.9], "O48": [0.54, 8.27, 6.86], "O49": [7.52, 4.36, 2.35], "O51": [9.9, 5.31, 2.7], "O52": [4.13, 5.18, 5.64], "O58": [7.16, 3.27, 8.78], "O59": [1.91, 4.61, 10.03], "O61": [4.3, 4.65, 10.3], "O62": [3.48, 6.42, 2.97], "O63": [3.12, 2.17, 10.27], "O65": [11.3, 6.04, 8.89], "O68": [10.87, 5.81, 11.48], "O70": [12.27, 10.44, 9.43], "O71": [4.87, 2.03, 5.96], "O73": [11.11, 10.99, 7.09], "O74": [6.96, 5.53, 10.78], "O75": [2.5, 4.71, 3.76], "O76": [9.49, 4.03, 9.73], "O78": [3.42, -0.1, 5.41], "O79": [6.39, 10.77, 5.11], "O83": [5.04, 3.72, 2.71], "O85": [4.56, 1.23, 3.52], "O86": [2.53, 1.62, 1.72], "O88": [1.74, 6.74, 5.13], "O89": [11.36, 3.86, 0.91], "Si93": [3.09, 3.7, 10.76], "Si101": [7.19, 7.08, 0.34], "Si102": [11.41, 9.82, 8.14], "Si105": [3.21, 6.15, 4.64], "Si106": [4.75, 0.67, 5.0], "Al108": [2.23, 5.46, 2.13]}}, {"charge": "−1", "unpaired_electrons": 0, "lowest_of_the_charges_tried_at_fermi_levels": "above 0.61 eV", "formation_energy_in_r2scan_ev": 2.18, "correction_included_in_hse06_ev": 0.12, "bonds_of_the_added_Al": "O at 1.69, O at 1.71, O at 1.76, O at 1.77 Å", "unpaired_electrons_tried_in_either_method": [0], "starts": {"HSE06": 2, "r²SCAN": 7}, "largest_force_ev_per_angstrom": 0.023, "relaxed_positions_of_atoms_that_moved_over_0.15_angstrom": {"Hf4": [2.55, 8.6, 6.27], "Hf5": [2.92, 6.44, 9.53], "Hf7": [3.42, 2.81, 3.08], "Hf13": [10.53, 7.53, 10.21], "Hf14": [1.67, 0.68, 9.05], "Hf16": [1.55, 0.53, 5.67], "O20": [2.38, 2.33, 4.88], "O24": [2.82, 4.19, 1.15], "O25": [3.48, 7.86, -0.44], "O27": [6.77, 7.87, 6.14], "O28": [2.48, 6.79, 7.62], "O29": [1.21, 7.57, 10.13], "O32": [4.93, 6.45, 8.57], "O33": [0.74, 5.91, 1.7], "O34": [4.09, 7.68, 5.19], "O35": [7.84, 6.84, 1.78], "O36": [8.64, 7.41, 10.6], "O42": [5.92, 10.85, 7.72], "O45": [1.72, -0.63, 7.36], "O46": [10.28, 8.95, 8.88], "O48": [0.59, 8.24, 6.91], "O49": [7.6, 4.36, 2.34], "O51": [9.93, 5.46, 2.67], "O58": [7.17, 3.27, 8.76], "O59": [1.9, 4.64, 10.06], "O61": [4.27, 4.68, 10.24], "O62": [3.42, 6.47, 2.97], "O65": [11.3, 6.04, 8.86], "O66": [4.17, 10.06, 0.66], "O68": [10.87, 5.84, 11.45], "O70": [12.25, 10.46, 9.43], "O71": [4.89, 2.05, 5.89], "O73": [11.07, 10.94, 7.06], "O74": [6.94, 5.51, 10.78], "O75": [2.11, 4.38, 3.66], "O78": [3.44, -0.14, 5.47], "O79": [6.39, 10.78, 5.1], "O83": [5.09, 3.72, 2.73], "O85": [4.52, 1.17, 3.5], "Si93": [3.08, 3.73, 10.79], "Si101": [7.17, 7.08, 0.32], "Si102": [11.41, 9.81, 8.14], "Si106": [4.73, 0.65, 4.99], "Al108": [2.26, 5.44, 2.25]}}]}